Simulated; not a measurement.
{"formula": "Ta2Ru5Si", "space_group": "Pbam", "property": "Mössbauer parameters", "of": {"nucleus": "99Ru"}, "method": {"name": "r²SCAN", "program": "dft", "known_error": "In our tests its isomer shifts missed 11 measured ones by 0.06 mm/s on average, of a range of 1.9."}, "notes": ["The parameters are for atoms at rest. Velocities are for the γ ray of 89.4 keV. The coupling is eQVzz, for the excited level's tabulated quadrupole moment Q of +231 mb (Stone, IAEA, INDC(NDS)-0833, 2021). A site's number counts its element's sites in the structure's order.", "The isomer shift is against Ru metal, from the density at the nucleus by a straight line that is fitted to the measured shifts of 11 sites. Four of those are complex ions, which we calculated in salts of our own choice. We haven't compared this nucleus's calculated couplings with measured ones.", "Spin–orbit coupling is left out, which can move the gradients at and beside Ta. In our tests it moved some heavy elements' by next to nothing, and Bi's in Bi₂Se₃ by over half."], "structure": {"cell": {"a": 5.351, "b": 10.355, "c": 4.122}, "sites": [["Ta", "4g", 0.1609, 0.1389, 0], ["Ru", "2b", 0, 0, 0.5], ["Ru", "4g", 0.1736, 0.3932, 0], ["Ru", "4h", 0.1037, 0.7378, 0.5], ["Si", "2d", 0, 0.5, 0.5]], "relaxed_in": "r²SCAN", "starting_structure": "a guess, made by putting other elements into another crystal's structure, and relaxing or resizing it with learned potentials"}, "values": {"sites": {"Ru1": {"isomer_shift_mm_per_s": -0.18, "quadrupole_coupling_mm_per_s": 0.79, "Vzz_1e21_V_per_m2": 10.2, "asymmetry": 0.13, "Vzz_axis": "at 53° to its shortest bond (to Ta)"}, "Ru2": {"isomer_shift_mm_per_s": -0.17, "quadrupole_coupling_mm_per_s": -0.18, "Vzz_1e21_V_per_m2": -2.37, "asymmetry": 0.19, "Vzz_axis": "along c"}, "Ru3": {"isomer_shift_mm_per_s": -0.11, "quadrupole_coupling_mm_per_s": 0.49, "Vzz_1e21_V_per_m2": 6.37, "asymmetry": 0.24, "Vzz_axis": "at 49° to its shortest bond (to Si)"}}, "mean_isomer_shift_mm_per_s": -0.15}, "ground_state": {"method": "r²SCAN", "program": "dft", "energy_above_hull_meV_per_atom": 0, "magnetic_order": "none"}, "notes_on_the_results": {"notes": ["By Löwdin's projections, Ru1's d orbitals hold 7.35 electrons, and dxy + dx²−y² − (dxz + dyz)/2 − dz² is +0.09, with z along the axis of Vzz; Ru2's d orbitals hold 7.40 electrons, and dxy + dx²−y² − (dxz + dyz)/2 − dz² is +0.01, with z along the axis of Vzz; Ru3's d orbitals hold 7.33 electrons, and dxy + dx²−y² − (dxz + dyz)/2 − dz² is +0.10, with z along the axis of Vzz. These counts move charge from anions to cations, so they compare only between sites with like neighbours, and to about 0.03 electron. A positive imbalance makes Vzz more positive, but uneven p orbitals, which aren't counted, often outweigh it."]}, "run_times": {"this_property": ["r²SCAN single point with electric field gradients, 2 runs (16 atoms): 13 s (840 k-points) and 13 s (378 k-points) on 16 vCPUs (AMD EPYC).", "r²SCAN single point (16 atoms, 378 k-points): 23 s on 16 vCPUs (AMD EPYC).", "Together these used 13 vCPU-minutes."]}}